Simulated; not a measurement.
{"formula": "CrFeRh14", "space_group": "P4/mmm", "property": "relaxed structure and formation energy", "method": {"name": "r²SCAN", "program": "dft", "known_error": "On magnetic metals in our tests, it missed measured formation enthalpies by 0.08 eV per atom and volumes by 2% on average. Its competing phases and elements may have used any of our builds. Put on one zero, their energies agreed within 0.13 meV per atom in nine of ten, but about one magnetic run in fifty ended in another state."}, "notes": ["A learned potential took the relaxation's first steps, and DFT finished it. No distortion of lower symmetry was looked for, except any that an order of spins or orbitals brings, so the crystal may be unstable against one.", "The hull is built from a list of measured and predicted phases of these elements, in the same method. Most of those were relaxed by a learned potential and then loosely by DFT, which in a few left the potential's cell as it was.", "In our tests the cohesive energies of 22 transition metals missed by 0.4 eV per atom on average, and a compound carries its elements' errors in proportion.", "The states at the Fermi level are averaged over about 0.1 eV.", "A label such as Rh1 counts that element's sites, in the structure's order.", "The formation energy is relative to antiferromagnetic bcc Cr, ferromagnetic bcc Fe and fcc Rh.", "Our list of phases has no other structure of this formula, so none was compared.", "r²SCAN puts the magnetic metals Cr, Fe and Co too low in energy beside many of their compounds, so one that has been made can seem unstable, most of all where that element is among its competing phases. In our tests, the formation energies of CoSb, Co₂P, Zr₂Co, HfCo₂, FeGe, FeSi and Cr₃Si lay about 0.1 to 0.2 eV per atom above measured ones, but those of Pt's alloys with Cr or Fe (CrPt₃, FePt, FePt₃ and Fe₃Pt) lay about as far below.", "r²SCAN can give a metal moments that are too large, or that the real one lacks, and can choose the wrong order."], "structure": {"cell": {"a": 5.356, "c": 7.593}, "sites": [["Cr", "1a", 0, 0, 0], ["Fe", "1c", 0.5, 0.5, 0], ["Rh", "1b", 0, 0, 0.5], ["Rh", "1d", 0.5, 0.5, 0.5], ["Rh", "2e", 0, 0.5, 0.5], ["Rh", "2f", 0, 0.5, 0], ["Rh", "8r", 0.2498, 0.2498, 0.2483]], "relaxed_in": "r²SCAN", "before_relaxation": {"source": "a calculated one from the Alexandria database", "space_group": "P4/mmm", "cell": {"a": 5.4, "c": 7.657}, "sites": [["Cr", "1a", 0, 0, 0], ["Fe", "1c", 0.5, 0.5, 0], ["Rh", "1b", 0, 0, 0.5], ["Rh", "1d", 0.5, 0.5, 0.5], ["Rh", "2e", 0, 0.5, 0.5], ["Rh", "2f", 0, 0.5, 0], ["Rh", "8r", 0.2492, 0.2492, 0.2457]]}}, "values": {"formation_energy_eV_per_atom": -0.056, "energy_above_hull_meV_per_atom": 14, "cohesive_energy_eV_per_atom": 5.33, "band_gap_eV": 0.0, "states_at_fermi_level_per_eV_per_atom": 1.12, "unenhanced_sommerfeld_coefficient_mJ_per_K2_per_mol_of_atoms": 2.63, "density_g_per_cm3": 11.8, "volume_Å3_per_atom": 13.62, "magnetic_order": "ferrimagnetic", "kind_of_order_is_decided_in_this_method": true, "net_moment_μB_per_formula_unit": 0.79, "dimensions_of_bonding": 3, "is_polar": false, "nearest_neighbours_Å": {"Cr–Rh": 2.67, "Fe–Rh": 2.67, "Rh–Rh": 2.67}, "neighbours": {"Cr": "12 Rh (8 at 2.67 and 4 at 2.68 Å) [cuboctahedron]", "Fe": "12 Rh (8 at 2.67 and 4 at 2.68 Å) [cuboctahedron]", "Rh1, Rh2 and Rh3": "12 Rh at 2.68 to 2.69 Å [cuboctahedron]", "Rh4": "8 Rh at 2.67 Å, 2 Cr at 2.68 Å and 2 Fe at 2.68 Å [cuboctahedron]", "Rh5": "1 Cr at 2.67 Å, 10 Rh (2 at 2.67, 4 at 2.68 and 4 at 2.69 Å) and 1 Fe at 2.67 Å [cuboctahedron]"}, "shortest_distances_of_other_pairs_Å": {"Cr–Fe": 3.79}, "lowest_mixture_of_other_formulas": [{"formula": "FeRh7", "space_group": "Fm-3m", "share_of_atoms": 0.5, "formation_energy_eV_per_atom": -0.065, "structure_is_from": "Alexandria"}, {"formula": "CrRh3", "space_group": "Pm-3m", "share_of_atoms": 0.25, "formation_energy_eV_per_atom": -0.155, "structure_is_from": "the Materials Project"}, {"formula": "Rh", "share_of_atoms": 0.25}], "energy_above_that_mixture_meV_per_atom": 14}, "run_times": {"relaxation_and_ground_state": ["The learned potential PET-OMat, first guess at the structure, which DFT may not use (16 atoms): 8 s on 4 vCPUs (Intel Xeon).", "r²SCAN single point, 2 runs (16 atoms, spin-polarised): 25 s (36 k-points) and 1.8 min (216 k-points, light settings) on 4 vCPUs.", "r²SCAN relaxation, 3 runs (spin-polarised): from 29 s (16 atoms, 245 k-points, 5 steps) to 88 s (64 atoms, 54 k-points, 4 steps) on 16 vCPUs (Intel Xeon), summing to 3.0 min.", "r²SCAN single point, 3 runs (16 atoms, 216 k-points, light settings): from 18 s to 71 s (spin-polarised) on 4 vCPUs (Intel Xeon), summing to 2.5 min.", "r²SCAN single point, 12 runs (spin-polarised): from 7 s (16 atoms, 256 k-points, light settings) to 4.2 min (64 atoms, 300 k-points) on 16 vCPUs, summing to 14 min.", "r²SCAN single point with band energies (32 atoms, 360 k-points, bands at 58 k-points, spin-polarised): 2.5 min on 16 vCPUs (Intel Xeon).", "Together these used 5.5 vCPU-hours."]}}